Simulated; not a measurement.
{"formula": "GdIr2", "space_group": "Fd-3m", "property": "surface energy and work function", "of": {"face": "(1 1 1)", "termination": "half a plane of Ir, with Gd at 0.55 Å beneath it as cut"}, "method": {"name": "r²SCAN on a slab", "program": "dft", "known_error": "In our r²SCAN tests on four faces of Fe and Ni, work functions were 0.25 to 1.0 eV too low, and Fe's mean surface energy matched measurement; other magnets' are untested."}, "notes": ["The slab was started in the crystal's magnetic order, and no other was tried at the face.", "The surface stress is rough: in our test on one face of a metal, it went from 0.8 to 1.9 N/m with the mesh and the thickness.", "The moments are sizes, for each element's outermost atoms, however deep those lie. Each is within a sphere whose radius is about 0.4 of its atom's shortest bond, so a change in that bond at the face changes the value by that alone.", "The cut leaves half of one plane on each side, and a face that ends in a whole plane can have very different values.", "The cut breaks 36.3 Gd–Ir (3.14 Å), 12.1 Gd–Gd (3.28 Å) and 12.1 Ir–Ir (2.67 Å) bonds per nm², for the two new faces together.", "The slab is bare and stoichiometric. A learned potential (PET-OMat, with Tb for Gd) chose its cut and starting positions, from which r²SCAN relaxed it. A reconstruction may have been missed, and no other thickness was tried.", "The values leave out spin–orbit coupling.", "The remaining notes are on the crystal's structure and ground state.", "r²SCAN can choose the wrong magnetic order in a metal."], "caution": "The crystal's structure or ground state is in some doubt; see the notes after the results.", "values": {"surface_energy_J_per_m2": 2.07, "work_function_eV": 3.22, "tensile_surface_stress_averaged_over_directions_N_per_m": 3.4, "outer_atoms_move_out_from_slab_middle_A": {"Ir": -0.11}, "moment_within_spheres_of_topmost_atoms_μB": {"Gd": 7.11}, "their_moment_within_spheres_in_the_crystal_μB": {"Gd": 7.11}}, "structure": {"origin_choice": 2, "cell": {"a": 7.565}, "sites": [["Gd", "8a", 0.125, 0.125, 0.125], ["Ir", "16d", 0.5, 0.5, 0.5]], "relaxed_in": "r²SCAN", "starting_structure": "a measured one from the Crystallography Open Database", "slab": {"atoms": 36, "thickness_A": 13.1, "surface_cell": {"a": 5.35, "b": 9.27, "gamma": 90.0}}}, "ground_state": {"method": "r²SCAN", "program": "dft", "energy_above_hull_meV_per_atom": 0, "magnetic_order": "ferromagnetic"}, "notes_on_the_results": {"notes": ["Another cut of this face gives 2.1 J/m², as the mean of its two sides.", "Another cut of this face gives 2.08 J/m², as the mean of its two sides.", "The remaining notes are on the crystal's structure and ground state.", "Spin–orbit coupling takes the ground state's density of states at the Fermi level from 0.45 to 0.67 per eV per atom. So large a change may come from a sharp peak, and is then unreliable."]}, "run_times": {"this_property": ["The learned potential PET-OMat, first guess at the structure, which DFT may not use (6 atoms): 7 s on 4 vCPUs (Intel Xeon).", "The learned potential PET-OMat, screening and relaxations of candidate slabs, 4 runs (at most 96 atoms): from 29 s (1 face) to 92 s (7 faces) on 16 vCPUs, summing to 3.4 min.", "r²SCAN relaxation in a fixed cell, 8 runs (spin-polarised, cell with vacuum): from 64 s (18 atoms, 49 k-points, 6 steps) to 7.1 min (36 atoms, 25 k-points, 6 steps) on 16 vCPUs, summing to 22 min.", "r²SCAN single point, 11 runs (spin-polarised): from 46 s (18 atoms, 121 k-points, cell with vacuum) to 5.4 min (36 atoms, 66 k-points, cell with vacuum) on 16 vCPUs, summing to 35 min.", "r²SCAN single point, 3 runs (6 atoms, spin-polarised): from 2.3 min (1,815 k-points) to 4.6 min (2,200 k-points) on 4 vCPUs (Intel Xeon), summing to 9.6 min.", "Together these used 17 vCPU-hours.", "These runs were for 8 cuts of its faces together."]}}